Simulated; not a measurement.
{"formula": "SrAuSi", "space_group": "P2_13", "property": "orbital make-up of the electronic states", "method": {"name": "r²SCAN, with Löwdin's projections of the states", "program": "our DFT code", "known_error": "In our tests on 61 crystals, our DFT code and VASP agreed within 0.05 eV on a centre and 1 point on a share nine times in ten, but another choice of orbitals often changes a share by 10 to 60% of itself, and typically moves a centre by 0.1 eV, or by 0.3 for an early metal's d and 0.7 for a metal's p."}, "notes": ["Our DFT code projects the states on free atoms' orbitals, made orthogonal by Löwdin's method, and our own script averages over energy, so counts and shares are approximate.", "A shell's centre is the mean energy of the middle 80% of its filled states, over all its element's atoms, and its marks are the means around their 10% and 90% points. Its count includes its share of the bonds, so a formally empty shell has one too.", "Energies are from the Fermi level, and states are counted down to −12 eV, or −17 for Si 3p. A shell may have gaps between its marks, so its centre is a mean and needn't be a level. Weight in a distant band can pull a mark far out, and the centre too.", "Densities of states are of both spins, and are converged to about 5%, except beside narrow peaks and in dips. Those at the Fermi level are averaged over about 0.1 eV, so beside a steep edge they take in its tail.", "The rest of the states lies in shells that aren't named, such as most elements' outer s, or in no orbital, as between the atoms. Most metals' empty p shells aren't projected on, so their neighbours' counts and shares take in part of that weight.", "The empty d shell of Sr is projected on for the shares, and not for the counts.", "The d shell of Sr is wide enough to take in part of the neighbours' states, so its weight at the Fermi level can be too high.", "These states are calculated without spin–orbit coupling, which would split Au 5d."], "caution": "The crystal's structure or ground state is in some doubt; see the notes after the results.", "structure": {"cell": {"a": 6.638}, "sites": [["Sr", "4a", 0.1086, 0.1086, 0.1086], ["Au", "4a", 0.4088, 0.4088, 0.4088], ["Si", "4a", 0.8206, 0.8206, 0.8206]], "relaxed_in": "r²SCAN", "starting_structure": "a calculated one from the Alexandria database"}, "values": {"filled_shells": {"Au 5d": {"electrons_per_atom": 9.6, "centre_eV": -5.42, "lower_mark_eV": -6.5, "upper_mark_eV": -4.2}, "Si 3p": {"electrons_per_atom": 3.6, "centre_eV": -2.67, "lower_mark_eV": -6.2, "upper_mark_eV": -0.4}}, "states_at_the_fermi_level_per_eV_per_atom": 0.2, "mean_states_per_eV_per_atom_in_ranges_from_the_fermi_level": {"−1.5 to 0 eV": 0.47, "−0.3 to 0 eV": 0.75, "0 to 0.3 eV": 0.13, "0 to 1.5 eV": 0.39}, "shares_at_the_fermi_level_percent": {"Si 3p": 42, "Sr 4d": 35, "Au 5d": 10, "the rest": 13}, "states_at_the_fermi_level_per_eV_per_atom_of_its_element": {"Sr 4d": 0.22, "Au 5d": 0.059, "Si 3p": 0.26}}, "ground_state": {"method": "r²SCAN", "program": "our DFT code", "energy_above_hull_meV_per_atom": 43, "magnetic_order": "none"}, "notes_on_the_results": {"notes": ["Within 1.5 eV of the Fermi level the density of states, per eV and atom and averaged over about 0.1 eV, is highest (0.90) at −0.15 eV. It stays above half of that from −0.33 to −0.03 eV. Within 1.5 eV of the Fermi level it is lowest (0.12) at +0.10 eV.", "The remaining notes are on the crystal's structure and ground state.", "Another structure of this formula, one built by analogy with a form of BaAuSi, in space group P-6m2, lies 23 meV per atom below the crystal."]}, "run_times": {"this_property": ["Our DFT code, r²SCAN single point with density of states, 2 runs (12 atoms, 6×6×6 k-mesh, 10×10×10 k-mesh for the density of states): 23 to 43 s each on 16 vCPUs.", "Of these, the runs added for the analysis of the shells (methods run: r²SCAN) used 6.1 vCPU-minutes.", "Of these, the runs added for the analysis of the Fermi level (methods run: r²SCAN) used 11 vCPU-minutes.", "A calculation may also rest on runs that weren't added for it."]}}